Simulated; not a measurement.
{"step": "RuH2(PF3)3* → RuH2(PF3)2* + PF3*", "face": "Ru(0001)", "about": "Part of a network of reactions for the thermal atomic layer deposition of Ru on itself. The slab was cut from the crystal at rev-vdW-DF2's lattice (a = 2.711, c = 4.276 Å), and is 6.4 Å thick, with its lowest 50% of atoms held. In rev-vdW-DF2's tests of this slab with Cl, CO and an adatom, a finer k-mesh than the energies' moved an energy of adsorption by up to 0.01 eV (0.5%), a wider cell (where the site was the same) by 0.01 eV (0.6%), and more held layers by 0.07 eV (3.3%), where the percentages are of those energies' mean size.", "method": "Plane-wave PAW DFT in our DFT code. rev-vdW-DF2 made the structures and vibrations, from starts that learned potentials proposed, and r²SCAN+rVV10, optB88-vdW and RPBE are single points on those structures. optB88-vdW is close kin to rev-vdW-DF2, so their agreement shows little, and RPBE has no dispersion, so it binds large fragments too weakly. A star marks what is adsorbed. Each fragment is alone in its cell on a clean face, where a film that grows is crowded and rough. Energies are electronic, with no zero-point energy unless they say so. The slab is Ru100, with its lowest 50 atoms held, in a cell of 1.59 nm² by 25 Å, with a dipole correction. Its k-mesh is 2×2 shifted for structures and 3×3 shifted for energies, which are extrapolated from a Gaussian smearing of 0.2 eV. Each energy had a search for lower electronic states. rev-vdW-DF2's also tested for a magnet, and the other methods have spin only where it found one. Wavenumbers are with the slab held still, so by the reduced mass the stretch of a bond to one of its atoms is too low, by up to about half where that atom is much the lighter. Reactants and products are each at their lowest found, and apart, from runs that aren't among those timed here. Atoms count as bonded within 1.22 times the sum of their covalent radii plus 0.1 Å, and hollows of different stacking aren't told apart.", "search": "The learned potential PET-MAD began 18 scans and 40 guesses with the bonds half made, and refined the lowest, which it also tried at 24 other places. Another learned potential climbed from 32 copies of the lowest tops. DFT tried 2 of the lowest paths, and a lower one may exist. Moves between sites and conformers are taken to be faster than the step. One calculator jumped between all these structures, which is the likely cause of any warning on its trajectory's energy.", "known_errors": ["Against 15 barriers of small molecules on Ru, Rh, Ir and NiAl, derived from measurements (three are those of functionals that match molecular beams, one of them RPBE), the mean absolute error was 0.41 eV (46% of the mean size) in rev-vdW-DF2, 0.50 (55%) in r²SCAN+rVV10, 0.35 (39%) in optB88-vdW and 0.16 (18%) in RPBE. On average rev-vdW-DF2 put the 7 from the gas 0.56 eV (77%) too low, the 5 splittings on the surface 0.29 eV (31%) too low and the 3 recombinations 0.28 eV (22%) too high. In rev-vdW-DF2, 29 differences between them of over 0.2 eV (0.87 on average) were 58% off, and 86% had the right sign. So rev-vdW-DF2 missed our pass mark (0.2 eV and 25%, with differences under 50% off and 85% right in sign). RPBE met it. Trends between faces are barely tested. No measured case had a halogen, a precursor or a large ligand, or was on Mo or a silicide.", "In all 26 whole reactions that were checked against tabulated enthalpies (of metal halides, carbonyls and RuO₄), all four methods put the way from the gaseous precursor to the film too far uphill, by a mean 1.6 to 1.9 eV a molecule (47% to 57% of the mean size). Their spread doesn't show this error, and how it's shared among the steps is unknown.", "A random 162 steps were searched again on PET-MAD alone, about three times as hard and from another seed. In rev-vdW-DF2 its top was over 0.1 eV lower (about 14% of a typical barrier) in 24, and that much higher in 11. Only 10 of the lower ones were converged saddles that lead to the products, and those were at most 0.5 eV lower.", "As a test of the program alone, VASP made r²SCAN+rVV10 single points on the same structures for 1099 steps of smaller fragments without spin. Its barriers differed from our DFT code's by a mean 0.004 eV (0.6% of their mean size), and by at most 0.03."], "outcome": "The top is a saddle that was converged on DFT's forces, with a negative curvature along its mode. DFT relaxations from its two sides gave the structures before and after it. Those could stop at 0.05 eV/Å, so either may be a shelf and no true minimum. The Ru–F distance is already 2.43 Å in the minimum before this saddle, which is past what counts as a bond. ", "top_above_the_reactants_eV": {"r²SCAN+rVV10": 0.15, "optB88-vdW": 0.12, "RPBE": 0.18}, "reaction_energy_eV": {"rev-vdW-DF2": -0.32, "r²SCAN+rVV10": -0.46, "optB88-vdW": -0.36, "RPBE": -0.13, "range": "0.33 eV, 104% of their mean size (0.14 eV without RPBE)", "signs": "agree"}, "rates": {"about": "By transition-state theory, at kT/h over the highest in free energy of the top and the two sides, with no tunnelling, diffusion or count of equivalent paths. Where two fragments meet, a constant is per site, and is to be multiplied by both coverages. The adsorbate's atoms vibrate harmonically on a rigid slab, with imaginary modes and those under 50 cm⁻¹ raised to that, which understates the entropy of what is loosely bound.", "°C": [200, 300, 400], "forward": {"rev-vdW-DF2_zero_point_change_to_the_top_eV": 0.02, "rev-vdW-DF2_prefactor_over_the_top_at_300_°C_per_s": "5.1e+12", "log10_rate_constant_per_s": {"rev-vdW-DF2": [10.8, 11.1, 11.4], "r²SCAN+rVV10": [10.9, 11.2, 11.4], "optB88-vdW": [11.2, 11.5, 11.7], "RPBE": [10.6, 11.0, 11.3], "range": [0.6, 0.5, 0.4], "range_without_RPBE": [0.4, 0.4, 0.3]}}, "backward": {"rev-vdW-DF2_zero_point_change_to_the_top_eV": -0.02, "rev-vdW-DF2_prefactor_over_the_top_at_300_°C_per_s": "3.2e+12", "log10_rate_constant_per_s": {"rev-vdW-DF2": [7.5, 8.4, 9.0], "r²SCAN+rVV10": [6.2, 7.3, 8.1], "optB88-vdW": [7.6, 8.4, 9.0], "RPBE": [9.5, 10.0, 10.4], "range": [3.3, 2.7, 2.3], "range_without_RPBE": [1.4, 1.1, 0.9]}}}, "in_rev-vdW-DF2": {"apart": {"RuH2(PF3)3*": "Ru to 3 Ru; H to 2 Ru (×2)", "RuH2(PF3)2*": "Ru to 3 Ru; P to 1 Ru; H to 1 Ru (×2)", "PF3*": "P to 1 Ru"}, "along_the_path": {"before": {"eV_against_the_top_on_the_structures_mesh": -0.15, "parting_Ru1–F4_Å": 2.43, "bonded": "Ru to 3 Ru; P to 1 Ru; H to 1 Ru (×2)"}, "top": {"eV_against_the_top_on_the_structures_mesh": 0.0, "parting_Ru1–F4_Å": 2.69, "bonded": "Ru to 2 Ru; P to 1 Ru; H to 1 Ru"}, "after": {"eV_against_the_top_on_the_structures_mesh": -0.2, "parting_Ru1–F4_Å": 3.77, "bonded": "Ru to 3 Ru; P to 1 Ru; H to 1 Ru (×2)"}}, "at_the_top": {"bonds_to_the_slab_Å": {"Ru1–Ru(s)": [2.67, 2.69], "P3–Ru(s)": [2.19], "H14–Ru(s)": [1.78]}, "own_bonds_Å": {"F2–P3": 1.59, "P3–F4": 1.62, "P3–F5": 1.58, "Ru1–P7": 2.21, "F6–P7": 1.58, "P7–F8": 1.59, "P7–F9": 1.58, "Ru1–P11": 2.19, "F10–P11": 1.58, "P11–F12": 1.58, "P11–F13": 1.58, "Ru1–H14": 1.81, "Ru1–H15": 1.68}, "bader_charge_e": -0.34, "bader_charges_e": {"Ru1": 0.18, "F2": -0.8, "P3": 2.29, "F4": -0.81, "F5": -0.8, "F6": -0.81, "P7": 2.35, "F8": -0.81, "F9": -0.79, "F10": -0.8, "P11": 2.41, "F12": -0.79, "F13": -0.78}, "work_function_eV": {"clean": 5.29, "with_it": 5.45}, "d_band_centre_of_the_bonded_atoms_when_clean_eV": -1.46, "largest_move_of_a_slab_atom_Å": 0.12, "wavenumbers_cm-1": "23i 21 25 30 33 37 39 44 49 63 79 113 174 187 188 193 203 204 213 264 290 338 344 346 348 352 365 441 483 484 496 540 693 700 786 792 800 806 812 819 837 849 1135 1327 1454", "structure_Å": "Ru1 0.00 0.00 2.28; F2 -3.76 -1.43 3.09; P3 -2.81 -2.42 2.30; F4 -1.48 -2.07 3.15; F5 -3.17 -3.73 3.13; F6 3.16 0.07 3.27; P7 1.79 -0.72 3.34; F8 2.37 -2.18 3.07; F9 1.73 -0.85 4.92; F10 -1.47 2.59 3.59; P11 -0.54 1.36 3.92; F12 0.60 2.15 4.66; F13 -1.32 0.83 5.19; H14 -1.66 0.42 1.69; H15 0.89 1.26 1.63; Ru(s) -1.40 -0.04 -0.02; Ru(s) 1.36 -0.08 -0.01; Ru(s) -2.74 -2.42 0.11"}}, "notes": ["Whatever has over nine atoms other than H is in a wider cell than the rest. Each energy is taken against its own cell's clean slab."], "doubts": ["Some of these results are doubtful; see the notes after them."], "notes_on_the_results": {"doubts": ["RuH2(PF3)2* has a ligand that touches its Ru only by another atom than the usual P, which is 3.42 Å away."]}, "run_times": ["a search for a fragment's poses with the learned potential PET-MAD (115 atoms): 1,522 s on 16 vCPUs (AMD EPYC).", "a search for a step's saddles with the learned potential PET-MAD (115 atoms): 2,560 s on 16 vCPUs (AMD EPYC).", "rev-vdW-DF2 search for a saddle and its ends in our DFT code, with the learned potential PET-MAD choosing the steps, 3 runs (115 atoms): 375 to 2,633 s each on 16 vCPUs (AMD EPYC).", "rev-vdW-DF2 relaxation of a slab in our DFT code (100 atoms): 82 s on 16 vCPUs (AMD EPYC).", "rev-vdW-DF2 single point on a slab in our DFT code, with a search for lower electronic states, 3 runs (100 to 115 atoms): 47 to 1,104 s each on 16 vCPUs (AMD EPYC).", "r²SCAN+rVV10 single point on a slab in our DFT code, with a search for lower electronic states, 2 runs (100 to 115 atoms): 266 to 368 s each on 16 vCPUs (AMD EPYC).", "optB88-vdW single point on a slab in our DFT code, with a search for lower electronic states, 2 runs (100 to 115 atoms): 78 to 132 s each on 16 vCPUs (AMD EPYC).", "RPBE single point on a slab in our DFT code, with a search for lower electronic states, 2 runs (100 to 115 atoms): 54 to 81 s each on 16 vCPUs (AMD EPYC).", "searches for saddles and their ends with a learned potential, and not DFT (115 atoms): 30 s on one shared H100.", "rev-vdW-DF2 relaxation of a held top in our DFT code, with the learned potential PET-MAD choosing the steps (115 atoms): 173 s on 16 vCPUs (AMD EPYC).", "rev-vdW-DF2 force constants of an adsorbate by finite differences in our DFT code, 3 runs (115 atoms): 831 to 1,056 s each on 16 vCPUs (AMD EPYC)."]}